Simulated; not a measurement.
{"formula": "Ca2Zn5Ge3", "space_group": "Ibam", "property": "optical response and colour of a metal", "method": {"name": "r²SCAN", "program": "dft", "known_error": "In our tests on 21 metals, its reflectance near 633 nm missed the measured one by 4 percentage points in the median, but by 19 to 28 in copper, TiN and AuAl₂, and in an earlier test by 38 in VN."}, "notes": ["The spectrum is that of independent particles, without local fields or spin–orbit coupling. The free electrons' damping isn't calculated, but taken as 0.1 eV. The transitions between bands are smeared by 0.1 eV, and their lifetimes, which would smooth peaks and dips, are left out.", "A reflectance is a flat surface's at normal incidence, and the colour is that of its mirror reflection in daylight. They and ε are means over polarisations. The film is free-standing and has that mean ε, and the sunlight is AM1.5G. The sphere is far smaller than the wavelength, and a value for a range is a mean over photon energy. The dip is the lowest clear local minimum from 390 to 750 nm, and its place is only rough.", "The lowest plasmon is taken as the first energy at which ε₁ rises through zero with an ε₂ under 2, or under 5 if that zero is sharp. The strongest peak of energy loss can lie far higher. Over 8 eV ε₁ often grazes zero, so the plasmon can be many eV wide, and another zero could have counted. Its energy hasn't been tested against measurement."], "values": {"unscreened_plasma_energy_of_free_electrons_eV": 3.39, "least_unscreened_plasma_energy_over_polarisations_eV": 1.9, "polarisation_of_plasmon_and_onset": "along c", "lowest_plasmon_eV": 13.78, "interband_onset_eV": null, "reflectance_percent": {"450 nm": 55, "550 nm": 53, "633 nm": 52, "650 nm": 52}, "permittivity_at_633_nm": {"ε1": 7.6, "ε2": 23}, "dip_in_reflectance": {"wavelength_nm": 670, "reflectance_percent": 51}, "interband_ε2": {"0.5 eV": 50, "0.75 eV": 45, "1 eV": 22, "1.25 eV": 20, "1.5 eV": 23, "2 eV": 23, "3 eV": 20, "5 eV": 6.9}, "colour_CIELAB": {"L*": 78, "a*": -1, "b*": -2, "C*": 2}, "sunlight_absorbed_by_an_opaque_piece_percent": 44, "daylight_through_a_10_nm_film_percent": 18, "width_of_hyperbolic_range_eV": 0.0, "absorption_of_a_small_sphere_in_water_um2_per_um3": {"400 to 700 nm": 11, "700 to 1350 nm": 5.2}, "mean_interband_ε2_from_800_to_2500_nm": 31}, "structure": {"cell": {"a": 10.812, "b": 11.781, "c": 5.851}, "sites": [["Ca", "8j", 0.2456, 0.3755, 0], ["Zn", "4a", 0, 0, 0.25], ["Zn", "8g", 0, 0.2418, 0.25], ["Zn", "8j", 0.1313, 0.6293, 0], ["Ge", "4b", 0.5, 0, 0.25], ["Ge", "8j", 0.1429, 0.1233, 0]], "relaxed_in": "r²SCAN", "starting_structure": "a calculated one from the Alexandria database"}, "ground_state": {"method": "r²SCAN", "program": "dft", "energy_above_hull_meV_per_atom": 9, "magnetic_order": "none"}, "notes_on_the_results": {"notes": ["The free electrons' plasma energy is 3.39 eV (1.9 along a, 3.4 along b and 4.4 along c). The plasmon is given for light polarised along c, where the crystal conducts best. That polarisation's ε₁ first rises through zero at 1.51 eV, but with an ε₂ of 17 that is too damped to count as a plasmon. The lowest zero that is sharp, or has little loss, is the plasmon at 13.78 eV.", "Up to 8 eV, the mean ε₂ of the transitions between bands has a local peak of 25 at 2.4 eV. For light polarised along c, the ε₂ of the transitions between bands is already over 1 at 0.3 eV, the lowest energy that is looked at, so no onset is given. A clear window, in which it stays under 1 just above the plasmon, is looked for only where the plasmon lies under 5 eV.", "At 633 nm, depending on the polarisation, it reflects 55% along a, 52% along b and 48% along c, a contrast of 7 points.", "The absorption of a small sphere of it in water has no strong, clear peak between 0.5 and 5 eV, but rises to 71 μm² per μm³ by 5 eV. The sphere's plasmon needs ε₁ near −3.5 and a small ε₂.", "From 0.3 eV, the lowest energy that is looked at, to 1.50 eV, ε₁ is negative for one polarisation and positive for another, and that is the widest of several such stretches. But to count as hyperbolic it has to be larger in size than ε₂ in both, and no such range is 0.05 eV wide. Within that stretch it comes nearest at 0.40 eV, where ε is 27 + 28i along a, −20 + 84i along b and −84 + 88i along c."]}, "run_times": {"this_property": ["r²SCAN single point with independent-particle optics (20 atoms, 160 k-points, 80-point k-mesh for the optics, 251 bands, k·p interpolation between the k-points): 83 s on 16 vCPUs (Intel Xeon)."]}}